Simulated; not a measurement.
{"material": "ZrCu₅ on AlN(000-1)", "family": "contacts to nitride semiconductors", "design": {"semiconductor": "AlN", "face": "(000-1)", "contact": "ZrCu5"}, "name": "ZrCu₅ on AlN(000-1)", "semiconductor": "AlN", "semiconductor_face": "(000-1)", "contact": "ZrCu5", "contact_structure": "relaxed from COD 1524372", "contact_space_group": "F-43m", "spin": "none, so any magnetic order is left out", "terminating_element": null, "segregated_element": null, "method": "Periodic cells of alternating semiconductor and contact, each with two interfaces and its own orientation of the contact, which takes the strain. The learned potential PET-MAD chose each cell's endings and arrangement. Our DFT code then relaxed all but the semiconductor's middle in r²SCAN (PAW, 480 eV). A barrier joins r²SCAN's Fermi level to the bulk's HSE06 band edges through the electrostatic potential in that middle, with spin–orbit coupling in the valence edge. It is the named face's, and the interface energy is the mean of that face's and the opposite one's. The interface energy is against the bulk semiconductor and the strained contact, whose strain energy is the learned potential's, at the chemical potentials given, which are in the middle of any range that is left free, and against the pure element for any added atoms. That with no reservoir has each cell at the potentials that favour it least, of those that the two crystals allow. A relaxation has settled once its forces are under 0.12 eV/Å and the next step promises under 0.03 eV, or once they are under 0.35 eV/Å and two steps have gained under 0.03 eV.", "check_against_measurements": {"summary": "This method failed its comparison with measurements on such contacts. Against published electron barriers of 13 contacts on GaN and AlN, it was 1.16 eV off (root mean square), though studies of n-type and p-type layers differ by more than that among themselves. Within one study, the difference between two contacts was 1.00 eV off, which is worse than the 0.42 eV of predicting none. AlGaN₂, BN, most compounds and interface energies are unchecked. That comparison came before the search was made to favour stoichiometric faces, and a rerun of most of its cases was still worse than predicting none. The calculated gaps of GaN and AlN are 3.15 and 5.61 eV, against a measured 3.43 (Liu et al., MRS Proceedings) and 6.02 (Physical Review B 82, 075208, 2010). So these values are this method's, and aren't known to be a real contact's.", "properties": {}}, "notes": ["on this polar face the barrier is rough, as the potential's slope in the semiconductor's middle is followed in a straight line to the face", "every interface is clean and at 0 K; the search lets the outer 3 to 4 Å of each crystal mix, which for a reactive metal can take up most or all of the contact, as that may be only 11 Å thick", "the search is short and can miss the lowest arrangement, and the barriers have no image lowering or band bending", "the k-mesh is shifted to leave out the zone's centre, so states at a band's very edge aren't sampled; a negative barrier means that the Fermi level lies in the band, and its size is rough", "VASP supplied the band edges' small steps from the k-mesh to the true extrema, and the spin–orbit shift", "in choosing the cells, any more or less N than a stoichiometric face has was priced at whichever end of the semiconductor's range of chemical potentials favours it least", "the search could add or remove outer atoms, so the element that meets the contact needn't be the one that usually ends this face"], "electron_barrier_eV": 2.59, "hole_barrier_eV": 3.02, "hse06_band_gap_eV": 5.61, "interface_energy_J_per_m2": 1.93, "interface_energy_with_no_reservoir_J_per_m2": 1.93, "values_are": "means over the cells", "cells_without_a_result": 0, "barrier_standard_error_eV": 0.19, "barrier_standard_error_is": "from the 0.27 eV by which such a contact's cells usually scatter", "chemical_potentials_against_the_elements_eV": {"Al": -1.63, "N": -1.63, "Zr": -0.41, "Cu": -0.08}, "cells": [{"contact_face": "(111)", "contact_strains_percent": [-1.7, -1.7], "area_angstrom2": 58.5, "formula": "Al63Cu60N63Zr12", "electron_barrier_eV": 2.65, "hole_barrier_eV": 2.96, "interface_energy_J_per_m2": 1.89, "rough_electron_barrier_at_the_opposite_face_eV": 2.63, "k_mesh": [4, 4, 1], "largest_force_eV_per_angstrom": 0.031, "relaxation_settled": true, "thickest_mixed_layer_angstrom": 0.0, "contact_atoms": 72, "contact_atoms_over_3.6_angstrom_from_the_semiconductors": 54, "structure_from_the_learned_potential": {"lattice_angstrom": [[6.212, 5.38, 0.0], [-7.765, 2.69, 0.0], [-1.089, 3.57, 38.732]], "species": ["Cu", "Cu", "Cu", "Cu", "Cu", "Cu", "Zr", "Zr", "Zr", "Cu", "Cu", "Cu", "Cu", "Cu", "Cu", "Cu", "Cu", "Cu", "Cu", "Al", "Al", "Al", "Al", "Al", "Al", "Al", "N", "N", "N", "N", "N", "N", "N", "Al", "Al", "Al", "Al", "Al", "Al", "Al", "N", "N", "N", "N", "N", "N", "N", "Al", "Al", "Al", "Al", "Al", "Al", "Al", "N", "N", "N", "N", "N", "N", "N", "Al", "Al", "Al", "Al", "Al", "Al", "Al", "N", "N", "N", "N", "N", "N", "N", "Al", "Al", "Al", "Al", "Al", "Al", "Al", "N", "N", "N", "N", "N", "N", "N", "Al", "Al", "Al", "Al", "Al", "Al", "Al", "N", "N", "N", "N", "N", "N", "N", "Al", "Al", "Al", "Al", "Al", "Al", "Al", "N", "N", "N", "N", "N", "N", "N", "Al", "Al", "Al", "Al", "Al", "Al", "Al", "N", "N", "N", "N", "N", "N", "N", "Al", "Al", "Al", "Al", "Al", "Al", "Al", "N", "N", "N", "N", "N", "N", "N", "Cu", "Cu", "Cu", "Cu", "Cu", "Zr", "Zr", "Zr", "Cu", "Cu", "Cu", "Cu", "Cu", "Cu", "Cu", "Cu", "Cu", "Cu", "Cu", "Cu", "Cu", "Cu", "Cu", "Zr", "Zr", "Zr", "Cu", "Cu", "Cu", "Cu", "Cu", "Cu", "Cu", "Cu", "Cu", "Cu", "Cu", "Cu", "Cu", "Cu", "Cu", "Zr", "Zr", "Zr", "Cu", "Cu", "Cu", "Cu", "Cu", "Cu", "Cu", "Cu", "Cu"], "cartesian_positions_angstrom": [[-5.661, 2.722, -15.281], [3.629, 4.5, -15.277], [-1.004, 3.592, -15.276], [1.051, 5.412, -14.706], [-3.581, 4.494, -14.705], [-0.501, 0.897, -14.701], [-1.526, 6.298, -14.289], [1.579, 2.706, -14.162], [-3.08, 1.811, -14.135], [2.371, 4.944, -12.724], [-4.644, 3.596, -12.708], [-0.749, 2.271, -12.709], [-3.849, 5.867, -12.676], [0.006, 4.495, -12.671], [-6.945, 3.138, -12.658], [-2.306, 4.035, -12.58], [0.82, 6.743, -12.565], [4.674, 5.41, -12.562], [-1.533, 6.286, -11.785], [1.553, 2.686, -10.401], [-1.545, 2.706, -10.296], [3.118, 5.365, -10.296], [-4.677, 2.688, -10.294], [-3.14, 5.351, -10.207], [-0.006, 0.046, -10.194], [0.046, 5.361, -10.195], [3.082, 3.576, -9.681], [0.022, 3.568, -9.676], [-6.206, 3.612, -9.673], [-3.113, 3.562, -9.674], [1.581, 6.281, -9.671], [-1.571, 0.916, -9.67], [-1.552, 6.276, -9.628], [3.091, 3.584, -7.747], [0.01, 3.573, -7.744], [-6.205, 3.601, -7.743], [-3.107, 3.577, -7.739], [1.563, 6.28, -7.736], [-1.561, 0.903, -7.736], [-1.553, 6.276, -7.709], [-3.113, 5.376, -7.187], [0.007, 5.374, -7.188], [0.001, 0.008, -7.187], [3.108, 5.375, -7.178], [-4.661, 2.69, -7.178], [-1.551, 2.692, -7.178], [1.554, 2.69, -7.163], [-4.659, 2.689, -5.261], [-3.11, 5.378, -5.264], [-1.552, 2.691, -5.262], [0.004, 5.377, -5.264], [0.002, 0.004, -5.264], [1.554, 2.69, -5.256], [3.108, 5.377, -5.262], [-6.212, 3.585, -4.687], [3.107, 3.586, -4.686], [-3.107, 3.586, -4.69], [-1.553, 6.276, -4.698], [-1.553, 0.897, -4.69], [-0.0, 3.587, -4.687], [1.554, 6.275, -4.69], [-6.212, 3.586, -2.781], [3.106, 3.586, -2.781], [-3.106, 3.586, -2.781], [-1.553, 6.276, -2.781], [-1.553, 0.897, -2.781], [0.0, 3.586, -2.781], [1.553, 6.276, -2.781], [-4.659, 2.69, -2.193], [-3.106, 5.38, -2.193], [-1.553, 2.69, -2.193], [0.0, 5.38, -2.193], [0.0, 0.0, -2.193], [1.553, 2.69, -2.193], [3.106, 5.38, -2.193], [-4.659, 2.69, -0.294], [-3.106, 5.38, -0.294], [-1.553, 2.69, -0.294], [0.0, 5.38, -0.294], [0.0, 0.0, -0.294], [1.553, 2.69, -0.294], [3.106, 5.38, -0.294], [-6.212, 3.586, 0.294], [3.106, 3.586, 0.294], [-3.106, 3.586, 0.294], [-1.553, 6.276, 0.294], [-1.553, 0.897, 0.294], [0.0, 3.586, 0.294], [1.553, 6.276, 0.294], [-6.212, 3.586, 2.193], [3.106, 3.586, 2.193], [-3.106, 3.586, 2.193], [-1.553, 6.276, 2.193], [-1.553, 0.897, 2.193], [0.0, 3.586, 2.193], [1.553, 6.276, 2.193], [-4.659, 2.69, 2.781], [-3.106, 5.38, 2.781], [-1.553, 2.69, 2.781], [0.0, 5.38, 2.781], [0.0, 0.0, 2.781], [1.553, 2.69, 2.781], [3.106, 5.38, 2.781], [-4.66, 2.687, 4.677], [-3.106, 5.383, 4.674], [-1.554, 2.688, 4.674], [0.004, 5.379, 4.674], [-0.001, 0.003, 4.677], [1.558, 2.69, 4.677], [3.107, 5.38, 4.666], [-6.212, 3.586, 5.285], [3.108, 3.596, 5.287], [-3.108, 3.587, 5.272], [-1.551, 6.277, 5.272], [-1.562, 0.893, 5.287], [0.0, 3.583, 5.272], [1.561, 6.27, 5.286], [-1.554, 6.283, 7.153], [-3.111, 3.583, 7.153], [0.006, 3.584, 7.153], [-6.212, 3.587, 7.178], [1.57, 6.267, 7.177], [3.106, 3.606, 7.178], [-1.57, 0.887, 7.178], [0.001, 5.381, 7.754], [-1.553, 2.687, 7.757], [-3.107, 5.38, 7.758], [1.562, 2.703, 7.768], [-4.651, 2.675, 7.769], [6.195, 5.38, 7.77], [3.106, 5.38, 7.88], [-0.002, 5.372, 9.615], [-1.554, 2.695, 9.618], [-3.097, 5.378, 9.621], [-4.671, 2.669, 9.651], [1.579, 2.689, 9.651], [-0.009, 0.021, 9.652], [3.107, 5.38, 9.825], [-6.211, 3.586, 10.14], [-0.007, 3.586, 10.229], [-1.545, 6.267, 10.237], [-3.1, 3.592, 10.238], [3.142, 3.548, 10.375], [1.502, 6.265, 10.377], [-1.538, 0.944, 10.38], [-1.581, 4.482, 11.943], [-1.902, 7.005, 12.041], [0.761, 3.51, 12.044], [-3.591, 2.941, 12.048], [-6.228, 3.587, 12.072], [0.726, 6.316, 12.452], [-4.316, 5.562, 12.457], [-1.131, 1.578, 12.464], [2.023, 4.512, 14.029], [4.362, 4.897, 14.03], [-3.351, 1.346, 14.03], [1.257, 2.246, 14.101], [-7.269, 2.673, 14.102], [-4.93, 3.144, 14.103], [-1.851, 5.804, 14.12], [-0.297, 4.057, 14.124], [-2.588, 3.586, 14.127], [0.486, 6.28, 15.538], [-4.169, 5.378, 15.54], [-1.06, 1.797, 15.539], [1.02, 3.593, 16.067], [-3.648, 2.674, 16.069], [-2.108, 7.173, 16.067], [-6.237, 3.587, 16.558], [3.081, 5.38, 16.528], [-1.578, 4.484, 16.578], [-0.794, 6.72, 18.068], [2.315, 3.135, 18.065], [-2.347, 2.233, 18.062], [0.755, 4.94, 18.066], [-3.911, 4.04, 18.069], [-0.804, 0.454, 18.06], [-4.693, 1.784, 18.067], [-3.142, 6.27, 18.067], [-0.031, 2.683, 18.064], [-6.242, 3.588, 19.531], [3.078, 5.382, 19.522], [-1.582, 4.484, 19.536], [0.491, 6.274, 20.04], [-4.168, 5.378, 20.041], [-1.063, 1.791, 20.026], [1.014, 3.591, 20.536], [-3.654, 2.693, 20.537], [-2.098, 7.17, 20.537], [0.245, 1.341, 22.02], [1.792, 5.826, 22.056], [-2.87, 4.927, 22.063], [-5.982, 2.246, 22.056], [3.34, 4.038, 22.059], [-1.324, 3.15, 22.021], [-5.208, 4.48, 22.06], [-2.108, 0.887, 22.023], [-0.55, 5.374, 22.059]]}, "structure_relaxed_in_r2scan": {"lattice_angstrom": [[6.212, 5.38, 0.0], [-7.765, 2.69, 0.0], [-1.097, 3.578, 38.786]], "species": ["Cu", "Cu", "Cu", "Cu", "Cu", "Cu", "Zr", "Zr", "Zr", "Cu", "Cu", "Cu", "Cu", "Cu", "Cu", "Cu", "Cu", "Cu", "Cu", "Al", "Al", "Al", "Al", "Al", "Al", "Al", "N", "N", "N", "N", "N", "N", "N", "Al", "Al", "Al", "Al", "Al", "Al", "Al", "N", "N", "N", "N", "N", "N", "N", "Al", "Al", "Al", "Al", "Al", "Al", "Al", "N", "N", "N", "N", "N", "N", "N", "Al", "Al", "Al", "Al", "Al", "Al", "Al", "N", "N", "N", "N", "N", "N", "N", "Al", "Al", "Al", "Al", "Al", "Al", "Al", "N", "N", "N", "N", "N", "N", "N", "Al", "Al", "Al", "Al", "Al", "Al", "Al", "N", "N", "N", "N", "N", "N", "N", "Al", "Al", "Al", "Al", "Al", "Al", "Al", "N", "N", "N", "N", "N", "N", "N", "Al", "Al", "Al", "Al", "Al", "Al", "Al", "N", "N", "N", "N", "N", "N", "N", "Al", "Al", "Al", "Al", "Al", "Al", "Al", "N", "N", "N", "N", "N", "N", "N", "Cu", "Cu", "Cu", "Cu", "Cu", "Zr", "Zr", "Zr", "Cu", "Cu", "Cu", "Cu", "Cu", "Cu", "Cu", "Cu", "Cu", "Cu", "Cu", "Cu", "Cu", "Cu", "Cu", "Zr", "Zr", "Zr", "Cu", "Cu", "Cu", "Cu", "Cu", "Cu", "Cu", "Cu", "Cu", "Cu", "Cu", "Cu", "Cu", "Cu", "Cu", "Zr", "Zr", "Zr", "Cu", "Cu", "Cu", "Cu", "Cu", "Cu", "Cu", "Cu", "Cu"], "cartesian_positions_angstrom": [[-5.658, 2.714, -15.289], [3.644, 4.498, -15.288], [-0.992, 3.601, -15.264], [1.052, 5.42, -14.723], [-3.566, 4.5, -14.719], [-0.491, 0.905, -14.706], [-1.524, 6.292, -14.316], [1.588, 2.698, -14.282], [-3.069, 1.804, -14.158], [2.394, 4.937, -12.769], [-4.653, 3.599, -12.747], [-0.733, 2.299, -12.734], [-3.857, 5.859, -12.687], [0.03, 4.505, -12.685], [-6.942, 3.165, -12.651], [-2.301, 4.037, -12.581], [0.826, 6.753, -12.592], [4.678, 5.419, -12.566], [-1.531, 6.293, -11.806], [1.549, 2.686, -10.375], [-1.55, 2.716, -10.343], [3.127, 5.366, -10.341], [-4.687, 2.683, -10.337], [-3.141, 5.346, -10.231], [-0.012, 0.056, -10.216], [0.05, 5.358, -10.22], [3.08, 3.576, -9.676], [0.021, 3.567, -9.663], [-6.207, 3.614, -9.66], [-3.122, 3.559, -9.669], [1.586, 6.277, -9.671], [-1.574, 0.926, -9.664], [-1.552, 6.276, -9.64], [3.092, 3.585, -7.768], [0.007, 3.573, -7.76], [-6.205, 3.599, -7.758], [-3.109, 3.574, -7.766], [1.565, 6.28, -7.766], [-1.564, 0.906, -7.762], [-1.553, 6.276, -7.743], [-3.111, 5.376, -7.183], [0.006, 5.377, -7.181], [-0.002, 0.006, -7.181], [3.107, 5.376, -7.17], [-4.662, 2.688, -7.168], [-1.553, 2.694, -7.167], [1.554, 2.69, -7.154], [-4.66, 2.689, -5.269], [-3.109, 5.378, -5.275], [-1.553, 2.692, -5.269], [0.003, 5.378, -5.274], [-0.001, 0.003, -5.274], [1.553, 2.69, -5.262], [3.107, 5.378, -5.27], [-6.213, 3.585, -4.68], [3.108, 3.586, -4.679], [-3.107, 3.587, -4.681], [-1.553, 6.276, -4.689], [-1.553, 0.897, -4.682], [-0.001, 3.588, -4.679], [1.553, 6.275, -4.681], [-6.212, 3.586, -2.781], [3.106, 3.586, -2.781], [-3.106, 3.586, -2.781], [-1.553, 6.276, -2.781], [-1.553, 0.897, -2.781], [0.0, 3.586, -2.781], [1.553, 6.276, -2.781], [-4.659, 2.69, -2.193], [-3.106, 5.38, -2.193], [-1.553, 2.69, -2.193], [0.0, 5.38, -2.193], [0.0, 0.0, -2.193], [1.553, 2.69, -2.193], [3.106, 5.38, -2.193], [-4.659, 2.69, -0.294], [-3.106, 5.38, -0.294], [-1.553, 2.69, -0.294], [0.0, 5.38, -0.294], [0.0, 0.0, -0.294], [1.553, 2.69, -0.294], [3.106, 5.38, -0.294], [-6.212, 3.586, 0.294], [3.106, 3.586, 0.294], [-3.106, 3.586, 0.294], [-1.553, 6.276, 0.294], [-1.553, 0.897, 0.294], [0.0, 3.586, 0.294], [1.553, 6.276, 0.294], [-6.212, 3.586, 2.193], [3.106, 3.586, 2.193], [-3.106, 3.586, 2.193], [-1.553, 6.276, 2.193], [-1.553, 0.897, 2.193], [0.0, 3.586, 2.193], [1.553, 6.276, 2.193], [-4.659, 2.69, 2.781], [-3.106, 5.38, 2.781], [-1.553, 2.69, 2.781], [0.0, 5.38, 2.781], [0.0, 0.0, 2.781], [1.553, 2.69, 2.781], [3.106, 5.38, 2.781], [-4.661, 2.688, 4.685], [-3.106, 5.383, 4.681], [-1.556, 2.689, 4.681], [0.002, 5.378, 4.682], [-0.002, 0.003, 4.685], [1.556, 2.69, 4.685], [3.106, 5.38, 4.67], [-6.212, 3.587, 5.276], [3.108, 3.598, 5.274], [-3.108, 3.589, 5.264], [-1.551, 6.277, 5.264], [-1.564, 0.894, 5.273], [-0.001, 3.584, 5.264], [1.561, 6.269, 5.273], [-1.556, 6.285, 7.162], [-3.113, 3.582, 7.161], [0.007, 3.585, 7.161], [-6.212, 3.587, 7.186], [1.569, 6.262, 7.175], [3.109, 3.609, 7.176], [-1.576, 0.889, 7.174], [0.002, 5.384, 7.737], [-1.552, 2.686, 7.737], [-3.112, 5.38, 7.74], [1.569, 2.707, 7.743], [-4.653, 2.668, 7.743], [6.188, 5.387, 7.742], [3.104, 5.381, 7.863], [-0.007, 5.382, 9.621], [-1.55, 2.696, 9.62], [-3.105, 5.374, 9.624], [-4.675, 2.666, 9.644], [1.577, 2.689, 9.645], [-0.014, 0.024, 9.643], [3.102, 5.381, 9.842], [-6.213, 3.587, 10.075], [0.002, 3.592, 10.17], [-1.557, 6.279, 10.168], [-3.104, 3.582, 10.175], [3.137, 3.544, 10.371], [1.496, 6.27, 10.372], [-1.533, 0.948, 10.371], [-1.575, 4.472, 12.002], [-1.859, 6.939, 12.016], [0.724, 3.501, 12.021], [-3.561, 2.986, 12.021], [-6.222, 3.58, 12.017], [0.777, 6.324, 12.489], [-4.352, 5.589, 12.483], [-1.136, 1.535, 12.476], [2.03, 4.51, 14.066], [4.373, 4.886, 14.042], [-3.343, 1.349, 14.058], [1.23, 2.233, 14.074], [-7.24, 2.65, 14.08], [-4.915, 3.181, 14.083], [-1.853, 5.798, 14.139], [-0.288, 4.071, 14.137], [-2.566, 3.573, 14.133], [0.498, 6.283, 15.52], [-4.17, 5.38, 15.525], [-1.051, 1.783, 15.52], [1.025, 3.565, 16.069], [-3.65, 2.676, 16.07], [-2.092, 7.182, 16.068], [-6.231, 3.575, 16.581], [3.086, 5.373, 16.567], [-1.58, 4.48, 16.63], [-0.791, 6.724, 18.084], [2.317, 3.135, 18.09], [-2.35, 2.229, 18.084], [0.758, 4.941, 18.066], [-3.912, 4.044, 18.079], [-0.802, 0.455, 18.075], [-4.688, 1.785, 18.084], [-3.135, 6.272, 18.086], [-0.024, 2.681, 18.09], [-6.237, 3.583, 19.572], [3.085, 5.374, 19.565], [-1.573, 4.477, 19.569], [0.49, 6.268, 20.058], [-4.156, 5.374, 20.072], [-1.06, 1.792, 20.054], [1.02, 3.569, 20.545], [-3.647, 2.668, 20.54], [-2.091, 7.149, 20.55], [0.249, 1.343, 22.047], [1.797, 5.825, 22.07], [-2.87, 4.919, 22.107], [-5.983, 2.248, 22.077], [3.343, 4.038, 22.102], [-1.322, 3.148, 22.07], [-5.205, 4.481, 22.093], [-2.106, 0.883, 22.049], [-0.55, 5.367, 22.074]]}}, {"contact_face": "(111)", "contact_strains_percent": [-3.5, -3.5], "area_angstrom2": 75.2, "formula": "Al81Cu79N81Zr16", "electron_barrier_eV": 2.53, "hole_barrier_eV": 3.07, "interface_energy_J_per_m2": 1.97, "rough_electron_barrier_at_the_opposite_face_eV": 2.62, "k_mesh": [4, 4, 1], "largest_force_eV_per_angstrom": 0.035, "relaxation_settled": true, "thickest_mixed_layer_angstrom": 0.0, "contact_atoms": 95, "contact_atoms_over_3.6_angstrom_from_the_semiconductors": 72, "structure_from_the_learned_potential": {"lattice_angstrom": [[9.318, 0.0, 0.0], [4.659, 8.069, 0.0], [5.611, 2.141, 38.91]], "species": ["Cu", "Cu", "Cu", "Cu", "Cu", "Cu", "Cu", "Cu", "Zr", "Zr", "Zr", "Zr", "Cu", "Cu", "Cu", "Cu", "Cu", "Cu", "Cu", "Cu", "Cu", "Cu", "Cu", "Cu", "Cu", "Al", "Al", "Al", "Al", "Al", "Al", "Al", "Al", "Al", "N", "N", "N", "N", "N", "N", "N", "N", "N", "Al", "Al", "Al", "Al", "Al", "Al", "Al", "Al", "Al", "N", "N", "N", "N", "N", "N", "N", "N", "N", "Al", "Al", "Al", "Al", "Al", "Al", "Al", "Al", "Al", "N", "N", "N", "N", "N", "N", "N", "N", "N", "Al", "Al", "Al", "Al", "Al", "Al", "Al", "Al", "Al", "N", "N", "N", "N", "N", "N", "N", "N", "N", "Al", "Al", "Al", "Al", "Al", "Al", "Al", "Al", "Al", "N", "N", "N", "N", "N", "N", "N", "N", "N", "Al", "Al", "Al", "Al", "Al", "Al", "Al", "Al", "Al", "N", "N", "N", "N", "N", "N", "N", "N", "N", "Al", "Al", "Al", "Al", "Al", "Al", "Al", "Al", "Al", "N", "N", "N", "N", "N", "N", "N", "N", "N", "Al", "Al", "Al", "Al", "Al", "Al", "Al", "Al", "Al", "N", "N", "N", "N", "N", "N", "N", "N", "N", "Al", "Al", "Al", "Al", "Al", "Al", "Al", "Al", "Al", "N", "N", "N", "N", "N", "N", "N", "N", "N", "Cu", "Cu", "Cu", "Cu", "Cu", "Cu", "Zr", "Zr", "Zr", "Zr", "Cu", "Cu", "Cu", "Cu", "Cu", "Cu", "Cu", "Cu", "Cu", "Cu", "Cu", "Cu", "Cu", "Cu", "Cu", "Cu", "Cu", "Cu", "Cu", "Cu", "Zr", "Zr", "Zr", "Zr", "Cu", "Cu", "Cu", "Cu", "Cu", "Cu", "Cu", "Cu", "Cu", "Cu", "Cu", "Cu", "Cu", "Cu", "Cu", "Cu", "Cu", "Cu", "Cu", "Cu", "Zr", "Zr", "Zr", "Zr", "Cu", "Cu", "Cu", "Cu", "Cu", "Cu", "Cu", "Cu", "Cu", "Cu", "Cu", "Cu"], "cartesian_positions_angstrom": [[8.588, 2.197, -15.346], [3.925, 2.199, -15.342], [6.255, 6.236, -15.34], [10.915, 6.233, -15.285], [3.96, 4.871, -14.746], [8.559, 4.871, -14.73], [6.258, 0.887, -14.723], [1.599, 0.854, -14.722], [6.262, 3.542, -14.276], [10.913, 3.518, -14.212], [13.265, 7.596, -14.206], [8.568, 7.591, -14.194], [12.065, 5.566, -12.78], [9.78, 5.568, -12.756], [10.923, 7.546, -12.749], [3.916, 3.536, -12.624], [5.089, 5.582, -12.622], [9.746, 1.531, -12.63], [2.758, 1.532, -12.626], [6.253, 7.584, -12.624], [8.602, 3.544, -12.582], [7.436, 5.589, -12.584], [5.078, 1.499, -12.569], [7.43, 1.509, -12.568], [6.243, 3.558, -11.765], [1.555, 2.673, -10.354], [0.015, 0.006, -10.353], [3.094, 0.006, -10.345], [12.416, 5.384, -10.272], [9.322, 5.38, -10.266], [6.213, -0.002, -10.264], [6.213, 5.432, -10.211], [4.612, 2.662, -10.206], [7.819, 2.658, -10.186], [4.641, 6.294, -9.68], [3.079, 3.592, -9.68], [1.554, 0.895, -9.677], [7.783, 6.294, -9.673], [9.35, 3.59, -9.67], [4.651, 0.871, -9.67], [10.869, 6.277, -9.668], [7.778, 0.866, -9.668], [6.213, 3.585, -9.635], [1.553, 0.897, -7.751], [4.652, 6.287, -7.744], [3.092, 3.588, -7.743], [10.87, 6.277, -7.741], [7.772, 6.287, -7.739], [9.334, 3.588, -7.736], [4.653, 0.885, -7.737], [7.772, 0.882, -7.735], [6.212, 3.586, -7.715], [6.212, 5.387, -7.19], [7.773, 2.685, -7.19], [4.652, 2.686, -7.19], [12.424, 5.38, -7.182], [9.318, 5.38, -7.179], [6.212, -0.001, -7.178], [3.102, 0.001, -7.172], [1.555, 2.685, -7.171], [0.005, -0.0, -7.171], [0.003, 0.0, -5.26], [10.872, 2.687, -5.26], [12.425, 5.379, -5.264], [7.763, 8.07, -5.26], [4.656, 2.688, -5.265], [6.212, 5.383, -5.265], [10.871, 8.069, -5.261], [7.769, 2.688, -5.265], [9.318, 5.38, -5.262], [7.765, 0.896, -4.689], [9.318, 3.586, -4.689], [10.871, 6.275, -4.689], [1.553, 0.896, -4.683], [3.106, 3.586, -4.688], [4.659, 6.275, -4.688], [4.659, 0.896, -4.688], [6.212, 3.586, -4.698], [7.764, 6.275, -4.688], [7.765, 0.897, -2.781], [9.318, 3.586, -2.781], [10.871, 6.276, -2.781], [1.553, 0.897, -2.781], [3.106, 3.586, -2.781], [4.659, 6.276, -2.781], [4.659, 0.897, -2.781], [6.212, 3.586, -2.781], [7.765, 6.276, -2.781], [0.0, 0.0, -2.193], [10.871, 2.69, -2.193], [12.424, 5.38, -2.193], [7.765, 8.069, -2.193], [4.659, 2.69, -2.193], [6.212, 5.38, -2.193], [10.871, 8.069, -2.193], [7.765, 2.69, -2.193], [9.318, 5.38, -2.193], [0.0, 0.0, -0.294], [10.871, 2.69, -0.294], [12.424, 5.38, -0.294], [7.765, 8.069, -0.294], [4.659, 2.69, -0.294], [6.212, 5.38, -0.294], [10.871, 8.069, -0.294], [7.765, 2.69, -0.294], [9.318, 5.38, -0.294], [7.765, 0.897, 0.294], [9.318, 3.586, 0.294], [10.871, 6.276, 0.294], [1.553, 0.897, 0.294], [3.106, 3.586, 0.294], [4.659, 6.276, 0.294], [4.659, 0.897, 0.294], [6.212, 3.586, 0.294], [7.765, 6.276, 0.294], [7.765, 0.897, 2.193], [9.318, 3.586, 2.193], [10.871, 6.276, 2.193], [1.553, 0.897, 2.193], [3.106, 3.586, 2.193], [4.659, 6.276, 2.193], [4.659, 0.897, 2.193], [6.212, 3.586, 2.193], [7.765, 6.276, 2.193], [0.0, 0.0, 2.781], [10.871, 2.69, 2.781], [12.424, 5.38, 2.781], [7.765, 8.069, 2.781], [4.659, 2.69, 2.781], [6.212, 5.38, 2.781], [10.871, 8.069, 2.781], [7.765, 2.69, 2.781], [9.318, 5.38, 2.781], [0.001, 0.001, 4.675], [10.87, 2.689, 4.675], [12.423, 5.38, 4.672], [7.767, 8.068, 4.672], [4.661, 2.684, 4.672], [6.218, 5.382, 4.672], [10.867, 8.07, 4.674], [7.766, 2.69, 4.675], [9.316, 5.383, 4.674], [7.758, 0.893, 5.28], [9.317, 3.593, 5.28], [10.866, 6.279, 5.283], [1.56, 0.892, 5.28], [3.11, 3.583, 5.265], [4.663, 6.274, 5.265], [4.654, 0.89, 5.3], [6.21, 3.587, 5.272], [7.768, 6.282, 5.299], [3.113, 3.579, 7.141], [4.668, 6.274, 7.141], [6.215, 3.584, 7.153], [1.562, 0.891, 7.165], [7.75, 0.893, 7.168], [9.314, 3.601, 7.169], [10.86, 6.282, 7.17], [7.771, 6.291, 7.195], [4.649, 0.884, 7.196], [3.108, 5.378, 7.727], [4.66, 8.065, 7.736], [1.558, 2.69, 7.737], [7.761, 2.691, 7.757], [6.219, 5.375, 7.773], [4.665, 2.685, 7.775], [9.318, 5.393, 7.822], [10.859, 8.063, 7.823], [3.097, 0.004, 7.87], [3.128, 5.367, 9.579], [13.968, 8.053, 9.599], [1.563, 2.705, 9.6], [7.768, 2.688, 9.631], [6.224, 5.373, 9.645], [4.67, 2.681, 9.647], [9.328, 5.399, 9.726], [10.86, 8.052, 9.727], [3.07, 0.02, 9.801], [4.66, 6.265, 10.2], [9.327, 3.563, 10.208], [3.116, 3.591, 10.206], [7.791, 0.901, 10.216], [6.219, 3.582, 10.294], [1.472, 0.942, 10.311], [10.932, 6.24, 10.338], [7.741, 6.27, 10.395], [4.65, 0.916, 10.395], [4.932, 4.31, 12.0], [4.779, 6.806, 12.072], [9.475, 4.085, 12.074], [2.694, 3.2, 12.075], [7.398, 0.494, 12.077], [7.094, 3.066, 12.121], [9.857, 1.472, 12.228], [11.58, 5.856, 12.407], [7.382, 5.852, 12.506], [4.823, 1.428, 12.51], [6.082, 7.686, 14.02], [2.584, 1.626, 14.027], [10.715, 7.704, 14.095], [9.545, 5.673, 14.096], [13.066, 7.714, 14.121], [10.709, 3.631, 14.122], [4.883, 5.672, 14.163], [8.366, 3.656, 14.157], [8.395, 7.69, 14.146], [7.213, 1.662, 14.162], [3.726, 3.671, 14.169], [6.039, 3.67, 14.197], [4.881, 1.647, 15.604], [7.211, 5.684, 15.603], [9.549, 1.642, 15.568], [11.868, 5.684, 15.571], [7.221, 0.297, 16.126], [9.551, 4.333, 16.126], [2.528, 0.318, 16.087], [4.876, 4.343, 16.165], [2.553, 2.995, 16.621], [4.882, 7.028, 16.62], [7.215, 2.992, 16.646], [9.55, 7.024, 16.613], [6.039, 0.974, 18.156], [8.373, 5.017, 18.155], [1.382, 0.978, 18.148], [3.71, 5.014, 18.166], [3.722, 0.977, 18.14], [6.054, 5.016, 18.17], [8.383, 0.977, 18.163], [10.712, 5.013, 18.15], [4.881, 2.982, 18.17], [7.214, 7.022, 18.139], [9.543, 2.985, 18.163], [11.872, 7.019, 18.15], [2.55, 2.992, 19.609], [4.881, 7.03, 19.608], [7.21, 2.993, 19.619], [9.537, 7.029, 19.603], [4.877, 1.643, 20.147], [7.214, 5.692, 20.146], [9.546, 1.647, 20.151], [11.868, 5.684, 20.135], [9.54, 4.338, 20.648], [7.212, 0.306, 20.648], [4.883, 4.338, 20.653], [2.551, 0.306, 20.65], [3.71, 2.321, 22.194], [6.042, 6.36, 22.191], [8.371, 2.323, 22.189], [10.697, 6.36, 22.147], [1.392, 2.322, 22.199], [3.725, 6.361, 22.155], [6.05, 2.324, 22.186], [8.378, 6.36, 22.186], [2.552, 4.328, 22.158], [0.225, 0.299, 22.197], [7.211, 4.332, 22.184], [4.879, 0.299, 22.188]]}, "structure_relaxed_in_r2scan": {"lattice_angstrom": [[9.318, 0.0, 0.0], [4.659, 8.069, 0.0], [5.605, 2.088, 38.978]], "species": ["Cu", "Cu", "Cu", "Cu", "Cu", "Cu", "Cu", "Cu", "Zr", "Zr", "Zr", "Zr", "Cu", "Cu", "Cu", "Cu", "Cu", "Cu", "Cu", "Cu", "Cu", "Cu", "Cu", "Cu", "Cu", "Al", "Al", "Al", "Al", "Al", "Al", "Al", "Al", "Al", "N", "N", "N", "N", "N", "N", "N", "N", "N", "Al", "Al", "Al", "Al", "Al", "Al", "Al", "Al", "Al", "N", "N", "N", "N", "N", "N", "N", "N", "N", "Al", "Al", "Al", "Al", "Al", "Al", "Al", "Al", "Al", "N", "N", "N", "N", "N", "N", "N", "N", "N", "Al", "Al", "Al", "Al", "Al", "Al", "Al", "Al", "Al", "N", "N", "N", "N", "N", "N", "N", "N", "N", "Al", "Al", "Al", "Al", "Al", "Al", "Al", "Al", "Al", "N", "N", "N", "N", "N", "N", "N", "N", "N", "Al", "Al", "Al", "Al", "Al", "Al", "Al", "Al", "Al", "N", "N", "N", "N", "N", "N", "N", "N", "N", "Al", "Al", "Al", "Al", "Al", "Al", "Al", "Al", "Al", "N", "N", "N", "N", "N", "N", "N", "N", "N", "Al", "Al", "Al", "Al", "Al", "Al", "Al", "Al", "Al", "N", "N", "N", "N", "N", "N", "N", "N", "N", "Al", "Al", "Al", "Al", "Al", "Al", "Al", "Al", "Al", "N", "N", "N", "N", "N", "N", "N", "N", "N", "Cu", "Cu", "Cu", "Cu", "Cu", "Cu", "Zr", "Zr", "Zr", "Zr", "Cu", "Cu", "Cu", "Cu", "Cu", "Cu", "Cu", "Cu", "Cu", "Cu", "Cu", "Cu", "Cu", "Cu", "Cu", "Cu", "Cu", "Cu", "Cu", "Cu", "Zr", "Zr", "Zr", "Zr", "Cu", "Cu", "Cu", "Cu", "Cu", "Cu", "Cu", "Cu", "Cu", "Cu", "Cu", "Cu", "Cu", "Cu", "Cu", "Cu", "Cu", "Cu", "Cu", "Cu", "Zr", "Zr", "Zr", "Zr", "Cu", "Cu", "Cu", "Cu", "Cu", "Cu", "Cu", "Cu", "Cu", "Cu", "Cu", "Cu"], "cartesian_positions_angstrom": [[8.621, 2.238, -15.337], [3.97, 2.236, -15.348], [6.296, 6.264, -15.336], [10.951, 6.271, -15.242], [4.004, 4.9, -14.744], [8.608, 4.916, -14.707], [6.295, 0.935, -14.728], [1.65, 0.898, -14.722], [6.304, 3.581, -14.298], [10.952, 3.542, -14.192], [13.322, 7.637, -14.258], [8.593, 7.635, -14.181], [12.119, 5.613, -12.789], [9.824, 5.612, -12.729], [10.974, 7.598, -12.77], [3.946, 3.571, -12.613], [5.141, 5.618, -12.642], [9.776, 1.563, -12.648], [2.798, 1.565, -12.595], [6.287, 7.612, -12.639], [8.66, 3.586, -12.529], [7.488, 5.632, -12.534], [5.113, 1.533, -12.57], [7.477, 1.555, -12.596], [6.271, 3.583, -11.776], [1.551, 2.675, -10.384], [0.012, 0.008, -10.378], [3.095, 0.007, -10.374], [12.408, 5.382, -10.298], [9.312, 5.376, -10.28], [6.208, -0.005, -10.288], [6.211, 5.446, -10.218], [4.601, 2.655, -10.236], [7.826, 2.651, -10.196], [4.632, 6.3, -9.676], [3.074, 3.593, -9.672], [1.549, 0.895, -9.683], [7.782, 6.303, -9.655], [9.354, 3.588, -9.651], [4.648, 0.867, -9.661], [10.864, 6.276, -9.655], [7.776, 0.859, -9.662], [6.212, 3.586, -9.643], [1.551, 0.895, -7.779], [4.647, 6.286, -7.766], [3.09, 3.586, -7.766], [10.867, 6.274, -7.758], [7.77, 6.287, -7.754], [9.333, 3.586, -7.752], [4.652, 0.883, -7.759], [7.768, 0.878, -7.756], [6.209, 3.584, -7.748], [6.207, 5.383, -7.183], [7.768, 2.684, -7.183], [4.651, 2.686, -7.183], [12.421, 5.378, -7.171], [9.315, 5.378, -7.165], [6.21, -0.003, -7.166], [3.099, 0.003, -7.162], [1.554, 2.681, -7.162], [0.004, -0.0, -7.164], [0.002, -0.001, -5.268], [10.871, 2.685, -5.267], [12.422, 5.378, -5.27], [7.76, 8.07, -5.268], [4.654, 2.687, -5.275], [6.209, 5.382, -5.275], [10.869, 8.068, -5.268], [7.765, 2.686, -5.274], [9.316, 5.378, -5.267], [7.765, 0.895, -4.681], [9.316, 3.584, -4.681], [10.87, 6.275, -4.68], [1.552, 0.896, -4.675], [3.106, 3.585, -4.681], [4.657, 6.275, -4.681], [4.657, 0.896, -4.681], [6.21, 3.586, -4.689], [7.762, 6.275, -4.681], [7.765, 0.897, -2.781], [9.318, 3.586, -2.781], [10.871, 6.276, -2.781], [1.553, 0.897, -2.781], [3.106, 3.586, -2.781], [4.659, 6.276, -2.781], [4.659, 0.897, -2.781], [6.212, 3.586, -2.781], [7.765, 6.276, -2.781], [0.0, 0.0, -2.193], [10.871, 2.69, -2.193], [12.424, 5.38, -2.193], [7.765, 8.069, -2.193], [4.659, 2.69, -2.193], [6.212, 5.38, -2.193], [10.871, 8.069, -2.193], [7.765, 2.69, -2.193], [9.318, 5.38, -2.193], [0.0, 0.0, -0.294], [10.871, 2.69, -0.294], [12.424, 5.38, -0.294], [7.765, 8.069, -0.294], [4.659, 2.69, -0.294], [6.212, 5.38, -0.294], [10.871, 8.069, -0.294], [7.765, 2.69, -0.294], [9.318, 5.38, -0.294], [7.765, 0.897, 0.294], [9.318, 3.586, 0.294], [10.871, 6.276, 0.294], [1.553, 0.897, 0.294], [3.106, 3.586, 0.294], [4.659, 6.276, 0.294], [4.659, 0.897, 0.294], [6.212, 3.586, 0.294], [7.765, 6.276, 0.294], [7.765, 0.897, 2.193], [9.318, 3.586, 2.193], [10.871, 6.276, 2.193], [1.553, 0.897, 2.193], [3.106, 3.586, 2.193], [4.659, 6.276, 2.193], [4.659, 0.897, 2.193], [6.212, 3.586, 2.193], [7.765, 6.276, 2.193], [0.0, 0.0, 2.781], [10.871, 2.69, 2.781], [12.424, 5.38, 2.781], [7.765, 8.069, 2.781], [4.659, 2.69, 2.781], [6.212, 5.38, 2.781], [10.871, 8.069, 2.781], [7.765, 2.69, 2.781], [9.318, 5.38, 2.781], [-0.005, 0.002, 4.684], [10.866, 2.692, 4.683], [12.42, 5.381, 4.681], [7.761, 8.071, 4.676], [4.655, 2.686, 4.679], [6.213, 5.384, 4.68], [10.862, 8.072, 4.68], [7.761, 2.691, 4.684], [9.311, 5.385, 4.68], [7.753, 0.896, 5.271], [9.312, 3.596, 5.272], [10.861, 6.28, 5.266], [1.555, 0.895, 5.268], [3.106, 3.585, 5.259], [4.659, 6.276, 5.259], [4.648, 0.892, 5.287], [6.204, 3.59, 5.26], [7.763, 6.287, 5.288], [3.103, 3.578, 7.153], [4.664, 6.281, 7.153], [6.209, 3.587, 7.152], [1.555, 0.894, 7.168], [7.741, 0.895, 7.176], [9.306, 3.606, 7.177], [10.852, 6.285, 7.163], [7.765, 6.298, 7.197], [4.638, 0.884, 7.196], [3.097, 5.382, 7.7], [4.655, 8.076, 7.718], [1.544, 2.689, 7.722], [7.753, 2.696, 7.731], [6.217, 5.378, 7.753], [4.662, 2.684, 7.753], [9.311, 5.405, 7.799], [10.843, 8.06, 7.794], [3.087, 0.009, 7.859], [3.121, 5.371, 9.569], [13.95, 8.067, 9.604], [1.541, 2.712, 9.608], [7.755, 2.692, 9.621], [6.214, 5.378, 9.647], [4.661, 2.686, 9.647], [9.323, 5.409, 9.725], [10.846, 8.048, 9.718], [3.054, 0.028, 9.825], [4.653, 6.275, 10.121], [9.306, 3.587, 10.148], [3.104, 3.591, 10.132], [7.755, 0.9, 10.139], [6.207, 3.588, 10.261], [1.458, 0.95, 10.315], [10.93, 6.243, 10.326], [7.736, 6.271, 10.385], [4.648, 0.921, 10.384], [5.018, 4.27, 12.025], [4.802, 6.759, 12.026], [9.523, 4.04, 12.046], [2.755, 3.216, 12.034], [7.468, 0.493, 12.038], [7.148, 3.042, 12.102], [9.94, 1.429, 12.302], [11.578, 5.86, 12.412], [7.438, 5.828, 12.505], [4.858, 1.402, 12.508], [6.129, 7.656, 14.047], [2.644, 1.621, 14.051], [10.756, 7.697, 14.103], [9.581, 5.659, 14.11], [13.112, 7.694, 14.099], [10.763, 3.625, 14.109], [4.933, 5.661, 14.152], [8.418, 3.629, 14.154], [8.439, 7.676, 14.157], [7.265, 1.644, 14.15], [3.773, 3.664, 14.16], [6.092, 3.649, 14.204], [4.924, 1.629, 15.577], [7.254, 5.662, 15.579], [9.601, 1.621, 15.532], [11.901, 5.673, 15.534], [7.262, 0.28, 16.121], [9.586, 4.306, 16.125], [2.564, 0.3, 16.102], [4.912, 4.333, 16.169], [2.58, 2.973, 16.648], [4.913, 7.01, 16.639], [7.243, 2.972, 16.679], [9.576, 7.007, 16.64], [6.072, 0.959, 18.178], [8.408, 5.004, 18.177], [1.415, 0.964, 18.181], [3.747, 5.001, 18.196], [3.755, 0.962, 18.176], [6.086, 5.003, 18.207], [8.415, 0.96, 18.197], [10.746, 4.995, 18.183], [4.914, 2.97, 18.199], [7.249, 7.012, 18.172], [9.576, 2.975, 18.193], [11.909, 7.005, 18.17], [2.586, 2.973, 19.657], [4.921, 7.018, 19.655], [7.247, 2.978, 19.671], [9.572, 7.017, 19.654], [4.912, 1.627, 20.188], [7.253, 5.677, 20.194], [9.575, 1.632, 20.196], [11.894, 5.671, 20.173], [9.562, 4.317, 20.692], [7.246, 0.284, 20.685], [4.912, 4.329, 20.687], [2.581, 0.288, 20.697], [3.747, 2.309, 22.243], [6.08, 6.351, 22.262], [8.409, 2.308, 22.256], [10.734, 6.347, 22.2], [1.43, 2.306, 22.271], [3.766, 6.353, 22.224], [6.092, 2.312, 22.237], [8.411, 6.348, 22.266], [2.589, 4.317, 22.205], [0.265, 0.288, 22.267], [7.242, 4.322, 22.251], [4.914, 0.284, 22.238]]}}], "run_times": ["structure search with the learned potential PET-MAD, 2 runs (198 to 257 atoms): 1,353 to 1,368 s each on 16 vCPUs (AMD EPYC).", "r²SCAN relaxation in our DFT code, 2 runs (198 to 257 atoms): 471 to 623 s each on 16 vCPUs (AMD EPYC).", "r²SCAN single point in our DFT code (198 atoms): 3,611 s on 16 vCPUs (Intel Xeon).", "r²SCAN single point in our DFT code (257 atoms): 439 s on 60 vCPUs (Intel Xeon)."]}